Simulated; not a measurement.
{"material": "amorphous Si₀.₉Hf₀.₁O₂ on monolayer MoTe₂", "family": "amorphous insulators on monolayer channels", "design": {"channel": "MoTe2", "host": "Si", "guest": "Hf", "share": 0.1, "nitrogen": 0}, "what": "one periodic stack of amorphous Si₀.₉Hf₀.₁O₂ and monolayer MoTe₂, with two interfaces", "formula": "Hf5Mo12H8O108Si47Te24", "method": "A stack is periodic, with one perfect trigonal prismatic sheet of 12 formula units between the two faces of a film of the insulator. The film was melted and quenched alone by the learned potential PET-MAD, with every mass set to 25 u, and four hydrogens on each face, which extra anions balance (two H₂O in an oxide). Restraints kept it within 21 Å, the anions apart, and each hydrogen on an anion near its face. That potential, with D3's dispersion, laid the sheet on the film and set the stack's height. Then r²SCAN+rVV10 relaxed its atoms for up to about eight steps at Γ, and r²SCAN at one other k-point lined up the sheet and the film's middle by the potentials at their atoms. The insulator's edges are medians over 6 cells of the glass alone, which PET-MAD quenched and r²SCAN relaxed. They are from PBE0 with 1/ε∞ of exact exchange, in one snapshot of PET-MAD's zero-point and 300 K vibrations. The sheet is cut from the 2H crystal, as r²SCAN+rVV10 relaxes that. Its edges are the free sheet's in HSE06, each moved as spin–orbit coupling moves r²SCAN's. The code is our DFT code, but for the crystal, the spin–orbit shifts and the glass's ε∞, which are VASP's.", "check_against_measurements": {"summary": "This method failed its check, against 20 barriers for holes by photoemission on MoS₂ and WS₂ of one or more layers. A change of insulator was 1.31 eV off (root mean square), where 0.5 was allowed and predicting no change gives 1.28. The values were 1.0 eV off, and the worst, one each of TiO₂ and ZnO, 2.5 eV. Three changes of channel on silica were 0.95 eV off, against 0.57. Six conduction edges by internal photoemission were from 0.4 eV too low to 1.4 eV too high. These figures are from before hydrogen was tethered to the anions in the melt. The channel's gap, which the barrier for electrons subtracts, is unchecked, as are the density, the permittivity and the bonds.", "properties": {}}, "caveats": ["The barriers rest on the dipoles of the film's faces, which the potential and the assumed amount of hydrogen set, and the standard errors leave that out. The potential feels no long-range field, and nothing keeps a film unpolarised. So a stack's barriers are for the film's middle, between faces whose own can differ by 2 eV. An insulator that is grown on a sheet may meet it quite differently, and its screening of the sheet's gap isn't included.", "A stack has a gap if r²SCAN gives it over 0.3 eV at its one k-point. The others are averaged in, and the mean is unsound if they are the majority.", "By our own rule, a cell is partly crystallised if its cations' strongest Bragg peak is over half a perfect crystal's. Glassy ones have 0.15 to 0.4 of it, and some lie between.", "The hybrid's gaps of these glasses can miss those of real films by about 2 eV either way. Silica's is 9.9 eV against a measured 8.9 (Afanas'ev and Stesmans, 2000).", "The quick quench leaves defects in some films, such as molecules of water, or silicon with under four anions."], "against_photoemission": "This very pair wasn't compared. In the check's SiO₂ on multilayer MoTe₂, the insulator's conduction edge over the channel's valence edge is 0.28 eV below one group's measured value. This design may miss by another amount.", "this_stack": {"electron_barrier_ev": 2.806, "hole_barrier_ev": 4.953, "r2scan_gap_at_one_k_point_ev": 1.528}, "mean_of_all_stacks": {"electron_barrier_ev": 2.294, "hole_barrier_ev": 5.465, "percent_with_a_gap": 100.0}, "partly_crystallised": false, "strongest_bragg_peak_of_the_cations": 0.16, "closest_pair_across_without_hydrogen": {"atoms": "Te–O", "angstrom": 3.02}, "hydrogens_on_no_anion": 0, "quench_ps": 13.8, "structure_from_learned_potential": {"lattice_angstrom": [[12.271, 0.0, 0.0], [-6.135, 10.627, 0.0], [0.0, 0.0, 28.176]], "sites_fractional": [["Mo", 0.1553, 0.6888, 0.0688], ["Te", 0.8217, 0.3557, 0.004], ["Te", 0.8196, 0.3585, 0.1291], ["Mo", 0.3215, 0.022, 0.0692], ["Te", 0.9904, 0.6905, 0.0044], ["Te", 0.9867, 0.688, 0.1318], ["Mo", 0.1546, 0.1891, 0.0688], ["Te", 0.8202, 0.854, 0.0046], ["Te", 0.8207, 0.8553, 0.1321], ["Mo", 0.3203, 0.5218, 0.0693], ["Te", 0.9882, 0.1891, 0.0049], ["Te", 0.9871, 0.1883, 0.1318], ["Mo", 0.4876, 0.8564, 0.0694], ["Te", 0.1559, 0.523, 0.0045], ["Te", 0.1535, 0.5213, 0.1329], ["Mo", 0.4868, 0.355, 0.0687], ["Te", 0.1558, 0.0224, 0.0055], ["Te", 0.1542, 0.0222, 0.1329], ["Mo", 0.6537, 0.6882, 0.0684], ["Te", 0.3206, 0.3561, 0.0051], ["Te", 0.3208, 0.355, 0.133], ["Mo", 0.8211, 0.0219, 0.0682], ["Te", 0.4855, 0.6895, 0.006], ["Te", 0.489, 0.6891, 0.1323], ["Mo", 0.6529, 0.1885, 0.0675], ["Te", 0.3216, 0.8559, 0.0053], ["Te", 0.321, 0.8551, 0.1331], ["Mo", 0.8209, 0.5248, 0.0668], ["Te", 0.4858, 0.188, 0.0044], ["Te", 0.4885, 0.189, 0.1326], ["Mo", 0.9881, 0.8558, 0.0686], ["Te", 0.6518, 0.521, 0.0043], ["Te", 0.6547, 0.5221, 0.1318], ["Mo", 0.989, 0.3563, 0.0681], ["Te", 0.6536, 0.0209, 0.0046], ["Te", 0.656, 0.0245, 0.1322], ["O", 0.5825, 0.0461, 0.4851], ["Si", 0.1416, 0.8027, 0.8624], ["O", 0.592, 0.6797, 0.5731], ["Si", 0.5224, 0.168, 0.374], ["O", 0.3889, 0.2631, 0.4835], ["O", 0.8245, 0.4345, 0.3334], ["Si", 0.3163, 0.2998, 0.8364], ["O", 0.0986, 0.4822, 0.8561], ["O", 0.9138, 0.3735, 0.6115], ["O", 0.15, 0.282, 0.3312], ["O", 0.2669, 0.7936, 0.624], ["O", 0.6495, 0.9438, 0.5475], ["O", 0.7882, 0.4535, 0.5605], ["Si", 0.4153, 0.1999, 0.607], ["O", 0.8692, 0.6471, 0.7621], ["O", 0.9051, 0.1216, 0.3852], ["O", 0.9687, 0.0454, 0.4719], ["O", 0.5691, 0.2967, 0.3433], ["O", 0.3715, 0.8899, 0.7256], ["Si", 0.0487, 0.7797, 0.3573], ["O", 0.4427, 0.1456, 0.6553], ["O", 0.4114, 0.4316, 0.8614], ["Si", 0.0449, 0.3975, 0.4763], ["O", 0.2052, 0.1433, 0.418], ["O", 0.9001, 0.3409, 0.7042], ["Si", 0.967, 0.9023, 0.8764], ["Hf", 0.2664, 0.7044, 0.7326], ["O", 0.0096, 0.4602, 0.2802], ["O", 0.5101, 0.6574, 0.8188], ["Si", 0.3053, 0.9999, 0.313], ["Si", 0.5587, 0.1212, 0.6645], ["O", 0.0931, 0.3135, 0.2436], ["O", 0.068, 0.5321, 0.3674], ["O", 0.5338, 0.5979, 0.2719], ["O", 0.0843, 0.1409, 0.7456], ["O", 0.6006, 0.5786, 0.36], ["O", 0.5729, 0.4524, 0.5316], ["O", 0.374, 0.6716, 0.2379], ["Si", 0.4893, 0.5326, 0.3994], ["O", 0.8221, 0.8496, 0.5311], ["O", 0.8953, 0.9874, 0.3125], ["Si", 0.2968, 0.4031, 0.3288], ["Si", 0.1345, 0.7574, 0.5957], ["O", 0.9018, 0.2137, 0.3024], ["Si", 0.9059, 0.4965, 0.5971], ["Si", 0.5308, 0.9186, 0.5155], ["O", 0.2801, 0.707, 0.4151], ["O", 0.2166, 0.3668, 0.598], ["Si", 0.227, 0.621, 0.8559], ["O", 0.4499, 0.6365, 0.4112], ["O", 0.5246, 0.995, 0.6335], ["O", 0.6902, 0.2432, 0.6489], ["O", 0.3341, 0.5993, 0.8824], ["Si", 0.8358, 0.2766, 0.6545], ["O", 0.5704, 0.6393, 0.9036], ["O", 0.6547, 0.3122, 0.492], ["O", 0.2168, 0.0364, 0.7721], ["O", 0.0322, 0.0146, 0.8291], ["Si", 0.4562, 0.4109, 0.4953], ["O", 0.423, 0.6881, 0.7241], ["O", 0.9641, 0.1959, 0.856], ["O", 0.0746, 0.9901, 0.5416], ["O", 0.723, 0.7606, 0.752], ["Si", 0.1269, 0.6267, 0.4133], ["O", 0.073, 0.7252, 0.4064], ["O", 0.26, 0.0219, 0.4842], ["Si", 0.6441, 0.3726, 0.5418], ["Si", 0.9485, 0.9901, 0.5252], ["O", 0.6977, 0.0143, 0.3306], ["O", 0.8728, 0.2809, 0.2181], ["O", 0.1132, 0.7325, 0.736], ["O", 0.3706, 0.4071, 0.376], ["O", 0.3643, 0.198, 0.8347], ["Si", 0.1749, 0.295, 0.7423], ["O", 0.3414, 0.4279, 0.5141], ["O", 0.5239, 0.8697, 0.3938], ["O", 0.0419, 0.7098, 0.8243], ["Si", 0.0286, 0.4365, 0.7311], ["O", 0.5681, 0.9269, 0.778], ["O", 0.1081, 0.3387, 0.4415], ["O", 0.8265, 0.8083, 0.8606], ["O", 0.4192, 0.1454, 0.4133], ["O", 0.3182, 0.3509, 0.2771], ["Si", 0.7448, 0.7675, 0.5781], ["Si", 0.3153, 0.3848, 0.64], ["O", 0.292, 0.0471, 0.2643], ["Si", 0.417, 0.8627, 0.6093], ["Hf", 0.7781, 0.0202, 0.5974], ["O", 0.0719, 0.5362, 0.4586], ["O", 0.193, 0.2348, 0.8718], ["Si", 0.4377, 0.6494, 0.2845], ["O", 0.7722, 0.7339, 0.2982], ["O", 0.2653, 0.674, 0.8026], ["O", 0.8458, 0.7379, 0.682], ["O", 0.9888, 0.0235, 0.9088], ["O", 0.7676, 0.8677, 0.6205], ["Si", 0.8953, 0.6944, 0.6382], ["Si", 0.8509, 0.0866, 0.3325], ["O", 0.3247, 0.5455, 0.3183], ["O", 0.3415, 0.5972, 0.5648], ["Hf", 0.0574, 0.1679, 0.4226], ["Si", 0.0015, 0.6484, 0.771], ["Si", 0.3236, 0.0595, 0.8117], ["Si", 0.0476, 0.1338, 0.8682], ["Si", 0.9759, 0.5232, 0.3245], ["Si", 0.9698, 0.3187, 0.2619], ["O", 0.4196, 0.8914, 0.553], ["O", 0.1736, 0.8468, 0.5494], ["O", 0.9286, 0.0851, 0.5593], ["O", 0.2779, 0.3268, 0.7847], ["Si", 0.205, 0.9887, 0.5381], ["Si", 0.6436, 0.5999, 0.3045], ["Si", 0.4615, 0.6454, 0.6006], ["O", 0.0856, 0.3527, 0.7557], ["O", 0.0038, 0.6682, 0.3172], ["O", 0.5821, 0.1027, 0.7193], ["Si", 0.8464, 0.7553, 0.7381], ["O", 0.0446, 0.6097, 0.5792], ["O", 0.8325, 0.1453, 0.6481], ["O", 0.4257, 0.5328, 0.6392], ["O", 0.648, 0.1807, 0.3963], ["Si", 0.8378, 0.8479, 0.3362], ["O", 0.1264, 0.1172, 0.2527], ["Hf", 0.5659, 0.767, 0.7641], ["Si", 0.6873, 0.3783, 0.3084], ["O", 0.8736, 0.5531, 0.6441], ["Si", 0.6148, 0.8737, 0.3518], ["O", 0.4399, 0.0482, 0.3369], ["O", 0.5462, 0.2622, 0.5772], ["O", 0.4467, 0.06, 0.7939], ["O", 0.524, 0.4918, 0.448], ["O", 0.2447, 0.3393, 0.6915], ["O", 0.5224, 0.7821, 0.3106], ["O", 0.8943, 0.2994, 0.4777], ["O", 0.1884, 0.8973, 0.3423], ["Hf", 0.7105, 0.2087, 0.4622], ["O", 0.2019, 0.7238, 0.8867], ["O", 0.4686, 0.7957, 0.4804], ["O", 0.6711, 0.4913, 0.287], ["O", 0.1197, 0.4223, 0.5262], ["Si", 0.2506, 0.451, 0.5498], ["Si", 0.4915, 0.9905, 0.755], ["O", 0.1421, 0.5409, 0.7002], ["Si", 0.4269, 0.7506, 0.4266], ["O", 0.9715, 0.8908, 0.7504], ["O", 0.9502, 0.8321, 0.3617], ["O", 0.0453, 0.7884, 0.6293], ["O", 0.7206, 0.8354, 0.3691], ["O", 0.0508, 0.8431, 0.8938], ["O", 0.8103, 0.6869, 0.5928], ["O", 0.2534, 0.9421, 0.8484], ["Si", 0.079, 0.02, 0.7694], ["O", 0.6794, 0.2869, 0.2642], ["O", 0.4719, 0.771, 0.6238], ["Si", 0.1652, 0.2525, 0.2726], ["Si", 0.452, 0.5804, 0.8659], ["O", 0.3763, 0.3003, 0.6249], ["Si", 0.3152, 0.143, 0.4493], ["O", 0.9853, 0.5049, 0.7726], ["O", 0.3046, 0.0881, 0.5761], ["H", 0.1882, 0.0866, 0.2561], ["H", 0.5946, 0.2282, 0.2543], ["H", 0.2896, 0.6056, 0.231], ["H", 0.7943, 0.2753, 0.2287], ["H", 0.0092, 0.2874, 0.853], ["H", 0.5709, 0.5813, 0.9266], ["H", 0.0417, 0.4789, 0.8312], ["H", 0.7526, 0.7517, 0.879]]}, "structure_after_r2scan": {"lattice_angstrom": [[12.271, 0.0, 0.0], [-6.135, 10.627, 0.0], [0.0, 0.0, 28.176]], "sites_fractional": [["Mo", 0.1677, 0.7188, 0.0695], ["Te", 0.8339, 0.3869, 0.0043], ["Te", 0.8334, 0.39, 0.1307], ["Mo", 0.3331, 0.052, 0.0694], ["Te", 0.0026, 0.7201, 0.0051], ["Te", 0.9997, 0.7198, 0.1324], ["Mo", 0.169, 0.219, 0.0679], ["Te", 0.8314, 0.8828, 0.0053], ["Te", 0.8338, 0.8866, 0.1324], ["Mo", 0.3325, 0.5524, 0.0697], ["Te", 0.0011, 0.2198, 0.0045], ["Te", 0.0017, 0.2179, 0.1307], ["Mo", 0.5004, 0.8883, 0.0696], ["Te", 0.1679, 0.5533, 0.005], ["Te", 0.1651, 0.5508, 0.1334], ["Mo", 0.5, 0.3862, 0.0692], ["Te", 0.1692, 0.0523, 0.0046], ["Te", 0.1668, 0.0531, 0.1329], ["Mo", 0.6657, 0.7184, 0.0692], ["Te", 0.335, 0.3882, 0.0049], ["Te", 0.3329, 0.3848, 0.1331], ["Mo", 0.8328, 0.052, 0.0679], ["Te", 0.4982, 0.7209, 0.0065], ["Te", 0.501, 0.7205, 0.133], ["Mo", 0.6673, 0.2198, 0.0683], ["Te", 0.3335, 0.886, 0.0055], ["Te", 0.3332, 0.8861, 0.1337], ["Mo", 0.8331, 0.5548, 0.0678], ["Te", 0.4991, 0.2188, 0.0053], ["Te", 0.501, 0.2194, 0.1328], ["Mo", 0.0014, 0.887, 0.0685], ["Te", 0.6648, 0.5521, 0.0051], ["Te", 0.6671, 0.5529, 0.133], ["Mo", 0.0007, 0.3866, 0.0684], ["Te", 0.6658, 0.0525, 0.0045], ["Te", 0.6688, 0.0546, 0.1327], ["O", 0.583, 0.0404, 0.4849], ["Si", 0.1344, 0.7993, 0.8609], ["O", 0.5939, 0.6752, 0.5716], ["Si", 0.5213, 0.1577, 0.3733], ["O", 0.3883, 0.2566, 0.4837], ["O", 0.8211, 0.4221, 0.3348], ["Si", 0.3111, 0.2977, 0.8367], ["O", 0.091, 0.4787, 0.8549], ["O", 0.9127, 0.3678, 0.6114], ["O", 0.1436, 0.2648, 0.3385], ["O", 0.2665, 0.7844, 0.6235], ["O", 0.6525, 0.9411, 0.5476], ["O", 0.7854, 0.445, 0.5613], ["Si", 0.413, 0.1907, 0.6065], ["O", 0.8622, 0.6432, 0.7601], ["O", 0.8954, 0.1167, 0.387], ["O", 0.9707, 0.0402, 0.4682], ["O", 0.5666, 0.2835, 0.3413], ["O", 0.365, 0.8889, 0.7256], ["Si", 0.0439, 0.7677, 0.3577], ["O", 0.4412, 0.1384, 0.6551], ["O", 0.4083, 0.4299, 0.8606], ["Si", 0.0423, 0.3877, 0.4771], ["O", 0.2051, 0.1356, 0.4181], ["O", 0.8965, 0.3348, 0.7036], ["Si", 0.962, 0.9018, 0.8756], ["Hf", 0.2599, 0.7027, 0.7313], ["O", 0.0063, 0.4481, 0.2816], ["O", 0.5012, 0.6509, 0.816], ["Si", 0.3029, 0.987, 0.314], ["Si", 0.5569, 0.1138, 0.6649], ["O", 0.093, 0.2999, 0.25], ["O", 0.0645, 0.5211, 0.3688], ["O", 0.5236, 0.5813, 0.2734], ["O", 0.08, 0.1387, 0.7443], ["O", 0.594, 0.5688, 0.3613], ["O", 0.5709, 0.4429, 0.5334], ["O", 0.363, 0.661, 0.2432], ["Si", 0.4873, 0.5248, 0.4021], ["O", 0.8227, 0.8455, 0.5286], ["O", 0.8906, 0.9791, 0.3161], ["Si", 0.2914, 0.3875, 0.3345], ["Si", 0.1351, 0.7502, 0.5946], ["O", 0.8922, 0.2013, 0.3028], ["Si", 0.9048, 0.4909, 0.5972], ["Si", 0.532, 0.9142, 0.5162], ["O", 0.2756, 0.6961, 0.4175], ["O", 0.2165, 0.3611, 0.5984], ["Si", 0.2197, 0.6175, 0.8544], ["O", 0.4459, 0.6268, 0.4145], ["O", 0.5218, 0.9857, 0.6354], ["O", 0.6886, 0.2335, 0.6478], ["O", 0.3272, 0.5957, 0.8799], ["Si", 0.8347, 0.2693, 0.6539], ["O", 0.5655, 0.6427, 0.9013], ["O", 0.6552, 0.3052, 0.4917], ["O", 0.2118, 0.0331, 0.7704], ["O", 0.031, 0.0155, 0.8282], ["Si", 0.4563, 0.4038, 0.4963], ["O", 0.4174, 0.6877, 0.7218], ["O", 0.9579, 0.1923, 0.853], ["O", 0.0745, 0.98, 0.5379], ["O", 0.7153, 0.755, 0.7477], ["Si", 0.1224, 0.6163, 0.4144], ["O", 0.0683, 0.7141, 0.4072], ["O", 0.2657, 0.0156, 0.4836], ["Si", 0.6422, 0.3627, 0.542], ["Si", 0.951, 0.9848, 0.5214], ["O", 0.6891, 0.0003, 0.3314], ["O", 0.8794, 0.2727, 0.2168], ["O", 0.1059, 0.7295, 0.7336], ["O", 0.3664, 0.3956, 0.3819], ["O", 0.3561, 0.1936, 0.8344], ["Si", 0.1729, 0.2925, 0.7417], ["O", 0.3412, 0.4209, 0.5145], ["O", 0.5186, 0.8594, 0.3956], ["O", 0.0358, 0.7072, 0.8221], ["Si", 0.0254, 0.4344, 0.7297], ["O", 0.5601, 0.9205, 0.7781], ["O", 0.1053, 0.3298, 0.4417], ["O", 0.8226, 0.8089, 0.8582], ["O", 0.4223, 0.1433, 0.4131], ["O", 0.3122, 0.3305, 0.2845], ["Si", 0.7469, 0.7637, 0.576], ["Si", 0.3165, 0.3786, 0.6398], ["O", 0.2921, 0.0403, 0.2665], ["Si", 0.4173, 0.8556, 0.6097], ["Hf", 0.7866, 0.0183, 0.5953], ["O", 0.0664, 0.5255, 0.4598], ["O", 0.1877, 0.2354, 0.8717], ["Si", 0.4282, 0.6328, 0.2873], ["O", 0.7631, 0.7261, 0.2996], ["O", 0.256, 0.669, 0.8006], ["O", 0.8507, 0.7402, 0.6801], ["O", 0.9835, 0.0228, 0.9077], ["O", 0.7721, 0.8646, 0.6183], ["Si", 0.8976, 0.6924, 0.6369], ["Si", 0.842, 0.0767, 0.3342], ["O", 0.3184, 0.5283, 0.3224], ["O", 0.342, 0.591, 0.5645], ["Hf", 0.0581, 0.1639, 0.4182], ["Si", 0.9953, 0.6455, 0.7691], ["Si", 0.3177, 0.0568, 0.8108], ["Si", 0.0428, 0.1336, 0.8676], ["Si", 0.9724, 0.5111, 0.3254], ["Si", 0.9676, 0.3069, 0.263], ["O", 0.4223, 0.8895, 0.5539], ["O", 0.1756, 0.8387, 0.5481], ["O", 0.9348, 0.0814, 0.5563], ["O", 0.2733, 0.3242, 0.7846], ["Si", 0.206, 0.9803, 0.5366], ["Si", 0.637, 0.5896, 0.3056], ["Si", 0.4633, 0.6392, 0.5997], ["O", 0.0852, 0.3527, 0.7537], ["O", 0.9992, 0.6555, 0.3182], ["O", 0.5807, 0.0979, 0.7197], ["Si", 0.8418, 0.753, 0.7363], ["O", 0.0433, 0.6025, 0.5785], ["O", 0.8358, 0.1403, 0.6468], ["O", 0.4288, 0.5262, 0.6379], ["O", 0.6479, 0.1715, 0.3956], ["Si", 0.8321, 0.8379, 0.3382], ["O", 0.1192, 0.0981, 0.2602], ["Hf", 0.5592, 0.7622, 0.7623], ["Si", 0.6867, 0.3696, 0.3077], ["O", 0.8741, 0.5504, 0.6436], ["Si", 0.6087, 0.8607, 0.3538], ["O", 0.4353, 0.0328, 0.3393], ["O", 0.5433, 0.2495, 0.5761], ["O", 0.4428, 0.0596, 0.7933], ["O", 0.5289, 0.4882, 0.4503], ["O", 0.247, 0.3358, 0.6913], ["O", 0.515, 0.7647, 0.314], ["O", 0.8918, 0.2892, 0.4796], ["O", 0.1829, 0.8841, 0.342], ["Hf", 0.7103, 0.2018, 0.4613], ["O", 0.1948, 0.7202, 0.8847], ["O", 0.4678, 0.7893, 0.4822], ["O", 0.6707, 0.4849, 0.2891], ["O", 0.1193, 0.4144, 0.5266], ["Si", 0.2504, 0.4443, 0.5501], ["Si", 0.486, 0.987, 0.7555], ["O", 0.1363, 0.5393, 0.698], ["Si", 0.4228, 0.7413, 0.4287], ["O", 0.964, 0.8882, 0.751], ["O", 0.9445, 0.8193, 0.3622], ["O", 0.0476, 0.7843, 0.6276], ["O", 0.7161, 0.8257, 0.372], ["O", 0.045, 0.8411, 0.8918], ["O", 0.8138, 0.6842, 0.5908], ["O", 0.2474, 0.9373, 0.8462], ["Si", 0.0742, 0.018, 0.7688], ["O", 0.6855, 0.2871, 0.2618], ["O", 0.474, 0.7647, 0.6228], ["Si", 0.1597, 0.2342, 0.2787], ["Si", 0.4462, 0.578, 0.8645], ["O", 0.3762, 0.2933, 0.6238], ["Si", 0.3164, 0.1371, 0.4489], ["O", 0.9798, 0.5023, 0.7704], ["O", 0.3007, 0.079, 0.5761], ["H", 0.1848, 0.0709, 0.26], ["H", 0.6065, 0.2433, 0.245], ["H", 0.289, 0.5936, 0.2286], ["H", 0.8029, 0.2745, 0.2245], ["H", 1.0, 0.2838, 0.8511], ["H", 0.5697, 0.5908, 0.9262], ["H", 0.0315, 0.4762, 0.8314], ["H", 0.7471, 0.7543, 0.8762]]}, "definitions": "The barrier for holes is the channel's valence edge less the insulator's, and that for electrons is the insulator's conduction edge less the channel's. By our own rule, the glass's valence edge passes over one filled level for every 20 anions, which in oxides usually puts it 0.2 to 0.7 eV under the highest, and with nitrogen can put it further. Its conduction edge passes over up to as many empty levels that are spread over fewer than ten atoms.", "run_times": ["r²SCAN and HSE06 on the channel in our DFT code, 2 runs (3 to 12 atoms): 17 to 235 s each on 16 vCPUs (AMD EPYC, Intel Xeon).", "melt, quench and vibrations of the glass with PET-MAD, 6 runs (114 atoms): 2,569 to 2,647 s each on 4 vCPUs (AMD EPYC).", "r²SCAN relaxation of the glass in our DFT code, 6 runs (114 atoms): 123 to 323 s each on 16 vCPUs (AMD EPYC, Intel Xeon).", "levels of the glass in our DFT code, once with HSE06 and twice with dielectric-dependent PBE0, 6 runs (114 atoms): 223 to 369 s each on 16 vCPUs (AMD EPYC, Intel Xeon).", "melt and quench of the film with PET-MAD, 16 runs (168 atoms): 1,228 to 3,355 s each on 4 vCPUs (AMD EPYC, Intel Xeon).", "relaxation of the sheet on the film with PET-MAD and D3, 16 runs (204 atoms): 530 to 1,029 s each on 4 vCPUs (AMD EPYC, Intel Xeon).", "r²SCAN+rVV10 relaxation of the stack in our DFT code, 16 runs (204 atoms): 97 to 325 s each on 16 vCPUs (AMD EPYC, Intel Xeon)."]}